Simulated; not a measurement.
{"material": "Cr₃Ge on GaAs(001)", "family": "metallic compounds on III–V and II–VI semiconductors", "design": {"semiconductor": "GaAs", "face": "(001)", "contact": "Cr3Ge"}, "name": "Cr₃Ge on GaAs(001)", "semiconductor": "GaAs", "semiconductor_face": "(001)", "contact": "Cr3Ge", "contact_structure": "A15", "contact_space_group": "Pm-3n", "spin": "none, so any magnetic order is left out", "terminating_element": null, "segregated_element": null, "method": "Periodic cells of alternating semiconductor and contact, each with two interfaces and its own orientation of the contact, which takes the strain. The learned potential PET-MAD chose each cell's endings and arrangement. Our DFT code then relaxed all but the semiconductor's middle in r²SCAN (PAW, 480 eV). A barrier joins r²SCAN's Fermi level to the bulk's HSE06 band edges through the electrostatic potential in that middle, with spin–orbit coupling in the valence edge. It and the interface energy are means of the cell's two interfaces. The interface energy is against the bulk semiconductor and the strained contact, whose strain energy is the learned potential's, at the chemical potentials given, and against the pure element for any added atoms. A relaxation has settled once its forces are under 0.12 eV/Å and the next step promises under 0.03 eV, or once they are under 0.35 eV/Å and two steps have gained under 0.03 eV.", "check_against_measurements": {"summary": "This method failed its comparison with measurements on such contacts. Against 47 published barriers of cleanly laid contacts on III–V crystals, nearly all pure metals and two on an antimony-covered face, it was 0.30 eV off (root mean square), and 0.19 eV too low on average. The difference between two contacts on one crystal was 0.22 eV off, which is worse than the 0.17 eV of predicting none, though the difference between two semiconductors under one metal did beat that. These compounds, the ordered alloys and interface energies are unchecked. So these values are this method's, and aren't known to be a real contact's.", "properties": {}}, "notes": ["with one cell, the barrier is that of the arrangement found, and another search could give a different one", "arsenic's chemical potential is against its layers as r²SCAN relaxed them, which lie much further apart than in grey arsenic", "every interface is clean and at 0 K; the search lets the outer 3 to 4 Å of each crystal mix, which for a reactive metal can take up most or all of the contact, as that may be only 11 Å thick", "the search is short and can miss the lowest arrangement, and the barriers have no image lowering or band bending", "the k-mesh is shifted to leave out the zone's centre, so states at a band's very edge aren't sampled; a negative barrier means that the Fermi level lies in the band, and its size is rough", "VASP supplied the band edges' small steps from the k-mesh to the true extrema, and the spin–orbit shift"], "caution": "Some of these results are doubtful; see the notes after them.", "electron_barrier_eV": 0.76, "hole_barrier_eV": 0.46, "hse06_band_gap_eV": 1.23, "interface_energy_J_per_m2": 1.82, "values_are": "means over the cells", "cells_without_a_result": 0, "barrier_standard_error_eV": 0.14, "barrier_standard_error_is": "from the difference between a cell's two interfaces", "chemical_potentials_against_the_elements_eV": {"Ga": -0.45, "As": -0.45, "Cr": -0.07, "Ge": -0.22}, "cells": [{"contact_face": "(100)", "contact_strains_percent": [-1.4, -1.4], "area_angstrom2": 80.4, "formula": "As46Cr75Ga40Ge24", "electron_barrier_eV": 0.76, "hole_barrier_eV": 0.46, "interface_energy_J_per_m2": 1.82, "rough_electron_barriers_at_the_semiconductors_upper_and_lower_faces_from_the_field_in_its_middle_eV": [0.91, 0.62], "k_mesh": [4, 4, 1], "largest_force_eV_per_angstrom": 0.083, "relaxation_settled": true, "thickest_mixed_layer_angstrom": 0.0, "contact_atoms": 99, "contact_atoms_over_3.6_angstrom_from_the_semiconductors": 69, "structure_from_the_learned_potential": {"lattice_angstrom": [[4.01, 8.019, 0.0], [-8.019, 4.01, 0.0], [0.263, 2.112, 38.973]], "species": ["Cr", "Cr", "Cr", "Cr", "Cr", "Cr", "Cr", "Cr", "Cr", "Ge", "Cr", "Cr", "Ge", "Cr", "Ge", "Ge", "Cr", "Cr", "Cr", "Cr", "As", "As", "As", "As", "As", "As", "Ga", "Ga", "Ga", "Ga", "Ga", "As", "As", "As", "As", "As", "Ga", "Ga", "Ga", "Ga", "Ga", "As", "As", "As", "As", "As", "Ga", "Ga", "Ga", "Ga", "Ga", "As", "As", "As", "As", "As", "Ga", "Ga", "Ga", "Ga", "Ga", "As", "As", "As", "As", "As", "Ga", "Ga", "Ga", "Ga", "Ga", "As", "As", "As", "As", "As", "Ga", "Ga", "Ga", "Ga", "Ga", "As", "As", "As", "As", "As", "Ga", "Ga", "Ga", "Ga", "Ga", "As", "As", "As", "As", "As", "Ga", "Ga", "Ga", "Ga", "Ga", "As", "As", "As", "As", "As", "Cr", "Cr", "Cr", "Ge", "Ge", "Ge", "Cr", "Cr", "Ge", "Cr", "Cr", "Cr", "Cr", "Cr", "Cr", "Cr", "Cr", "Cr", "Cr", "Cr", "Cr", "Cr", "Cr", "Ge", "Ge", "Ge", "Ge", "Cr", "Cr", "Cr", "Cr", "Cr", "Cr", "Cr", "Cr", "Ge", "Ge", "Ge", "Ge", "Cr", "Cr", "Cr", "Cr", "Cr", "Cr", "Cr", "Cr", "Cr", "Cr", "Cr", "Cr", "Cr", "Cr", "Cr", "Cr", "Ge", "Ge", "Ge", "Ge", "Cr", "Cr", "Cr", "Cr", "Cr", "Cr", "Cr", "Cr", "Ge", "Ge", "Ge", "Ge", "Cr", "Cr", "Cr", "Cr", "Cr", "Cr", "Cr", "Cr"], "cartesian_positions_angstrom": [[0.862, 5.337, -14.978], [-1.198, 1.264, -14.953], [-5.216, 3.283, -14.949], [-3.191, 7.302, -14.921], [-4.647, 9.364, -14.017], [-3.707, 11.263, -14.005], [-1.743, 5.242, -13.961], [0.311, 9.237, -13.938], [-2.688, 3.363, -13.943], [-0.241, 3.35, -13.969], [-0.638, 7.353, -13.914], [-5.739, 7.305, -13.829], [-4.254, 5.28, -13.818], [-6.738, 5.368, -13.783], [-2.157, 9.329, -13.674], [1.84, 7.29, -13.646], [-3.158, 7.21, -12.725], [-1.127, 1.362, -12.658], [0.955, 5.165, -12.575], [-5.194, 3.347, -12.497], [-1.022, 6.236, -11.805], [-3.242, 2.216, -11.798], [-4.755, 8.69, -11.763], [-7.455, 3.861, -11.749], [0.661, 2.824, -11.643], [-4.213, 5.449, -11.127], [-1.839, 10.278, -10.236], [1.646, 5.88, -10.161], [-1.612, 1.959, -9.992], [-2.268, 5.938, -9.737], [-6.001, 6.093, -9.653], [-2.046, 8.147, -8.678], [2.023, 7.93, -8.676], [-1.906, 3.91, -8.469], [-6.04, 3.977, -8.435], [1.983, 4.128, -8.406], [-0.012, 8.038, -7.224], [-3.968, 8.087, -7.107], [3.96, 7.95, -7.096], [-3.997, 3.972, -7.075], [0.026, 4.005, -6.979], [-4.006, 1.965, -5.689], [-3.986, 6.031, -5.71], [-4.012, 10.019, -5.635], [-0.01, 1.955, -5.664], [-0.009, 6.066, -5.686], [2.005, 6.015, -4.253], [-2.005, 2.005, -4.253], [-2.005, 6.015, -4.253], [-2.005, 10.024, -4.253], [-6.015, 6.015, -4.253], [2.005, 8.019, -2.835], [-2.005, 4.01, -2.835], [-2.005, 8.019, -2.835], [-6.015, 4.01, -2.835], [2.005, 4.01, -2.835], [-4.01, 8.019, -1.418], [4.01, 8.019, -1.418], [0.0, 4.01, -1.418], [0.0, 8.019, -1.418], [-4.01, 4.01, -1.418], [-4.01, 10.024, 0.0], [0.0, 2.005, 0.0], [0.0, 6.015, 0.0], [-4.01, 2.005, 0.0], [-4.01, 6.015, 0.0], [-2.005, 6.015, 1.418], [-2.005, 10.024, 1.418], [-6.015, 6.015, 1.418], [2.005, 6.015, 1.418], [-2.005, 2.005, 1.418], [-2.005, 8.019, 2.835], [-6.015, 4.01, 2.835], [2.005, 4.01, 2.835], [2.005, 8.019, 2.835], [-2.005, 4.01, 2.835], [0.0, 4.01, 4.253], [0.0, 8.019, 4.253], [-4.01, 4.01, 4.253], [-4.01, 8.019, 4.253], [0.0, 0.0, 4.253], [-0.056, 6.011, 5.665], [-3.97, 1.997, 5.628], [-3.984, 6.027, 5.684], [-3.991, 10.002, 5.696], [-0.037, 2.025, 5.686], [-6.019, 6.042, 7.039], [1.941, 5.981, 7.042], [-1.9, 9.998, 7.065], [-2.05, 2.011, 7.144], [-2.01, 6.022, 7.194], [-5.975, 4.024, 8.378], [2.001, 7.951, 8.473], [-6.005, 8.014, 8.526], [-1.926, 8.074, 8.624], [-2.139, 4.003, 8.641], [-3.937, 11.423, 9.698], [-3.989, 8.856, 9.785], [-0.034, 3.707, 9.877], [0.141, 7.88, 10.087], [-4.249, 4.447, 10.109], [0.597, 1.295, 11.419], [-2.363, 1.58, 11.564], [0.061, 5.486, 11.584], [-4.02, 7.316, 11.68], [-5.699, 2.925, 11.722], [-5.03, 5.264, 12.41], [-0.856, 3.324, 12.441], [1.027, 7.461, 12.538], [-2.919, 4.391, 13.445], [3.154, 6.404, 13.451], [-1.009, 8.442, 13.512], [-0.89, 0.888, 13.576], [-6.933, 3.937, 13.692], [1.124, 2.462, 13.71], [1.15, 4.946, 13.725], [-0.984, 5.928, 13.736], [-2.902, 6.862, 13.781], [-4.974, 7.957, 13.816], [-2.976, 1.916, 13.823], [-4.852, 2.887, 13.89], [-2.94, 9.424, 14.742], [-0.94, 3.409, 14.749], [1.076, 7.431, 14.753], [-4.902, 5.384, 14.788], [1.583, 3.409, 15.993], [-2.439, 5.366, 15.946], [3.568, 7.397, 15.907], [-0.428, 9.381, 15.973], [0.079, 5.408, 15.957], [-3.927, 7.407, 15.995], [-1.895, 1.396, 15.962], [-5.954, 3.418, 15.996], [2.597, 5.453, 15.93], [-1.403, 7.438, 15.947], [0.591, 1.418, 15.956], [-3.402, 3.438, 15.975], [-0.922, 3.406, 17.103], [-4.931, 5.406, 17.109], [1.079, 7.418, 17.113], [-2.93, 9.418, 17.026], [1.082, 2.399, 18.253], [-2.927, 4.41, 18.263], [3.104, 6.413, 18.231], [-0.94, 8.422, 18.254], [-0.918, 5.912, 18.241], [-4.934, 7.921, 18.249], [-2.924, 1.897, 18.243], [-6.937, 3.907, 18.251], [1.081, 4.914, 18.241], [-2.93, 6.914, 18.25], [-0.927, 0.9, 18.245], [-4.932, 2.902, 18.25], [-0.921, 3.403, 19.388], [-4.934, 5.409, 19.393], [1.087, 7.416, 19.374], [-2.93, 9.42, 19.414], [1.578, 3.401, 20.532], [-2.427, 5.408, 20.535], [3.587, 7.41, 20.53], [-0.421, 9.411, 20.536], [0.086, 5.411, 20.516], [-3.941, 7.41, 20.529], [-1.926, 1.402, 20.525], [-5.924, 3.409, 20.525], [2.59, 5.42, 20.525], [-1.423, 7.418, 20.533], [0.586, 1.405, 20.539], [-3.423, 3.409, 20.54], [-0.923, 3.404, 21.674], [-4.937, 5.408, 21.695], [1.088, 7.414, 21.683], [-2.925, 9.415, 21.644], [1.092, 2.429, 22.824], [-2.934, 4.407, 22.818], [3.091, 6.391, 22.808], [-0.916, 8.425, 22.817], [-0.935, 5.915, 22.758], [-4.924, 7.913, 22.828], [-2.885, 1.886, 22.844], [-6.898, 3.89, 22.815], [1.074, 4.917, 22.801], [-2.945, 6.927, 22.809], [-0.951, 0.917, 22.817], [-4.967, 2.915, 22.842]]}, "structure_relaxed_in_r2scan": {"lattice_angstrom": [[4.01, 8.019, 0.0], [-8.019, 4.01, 0.0], [0.281, 2.12, 38.945]], "species": ["Cr", "Cr", "Cr", "Cr", "Cr", "Cr", "Cr", "Cr", "Cr", "Ge", "Cr", "Cr", "Ge", "Cr", "Ge", "Ge", "Cr", "Cr", "Cr", "Cr", "As", "As", "As", "As", "As", "As", "Ga", "Ga", "Ga", "Ga", "Ga", "As", "As", "As", "As", "As", "Ga", "Ga", "Ga", "Ga", "Ga", "As", "As", "As", "As", "As", "Ga", "Ga", "Ga", "Ga", "Ga", "As", "As", "As", "As", "As", "Ga", "Ga", "Ga", "Ga", "Ga", "As", "As", "As", "As", "As", "Ga", "Ga", "Ga", "Ga", "Ga", "As", "As", "As", "As", "As", "Ga", "Ga", "Ga", "Ga", "Ga", "As", "As", "As", "As", "As", "Ga", "Ga", "Ga", "Ga", "Ga", "As", "As", "As", "As", "As", "Ga", "Ga", "Ga", "Ga", "Ga", "As", "As", "As", "As", "As", "Cr", "Cr", "Cr", "Ge", "Ge", "Ge", "Cr", "Cr", "Ge", "Cr", "Cr", "Cr", "Cr", "Cr", "Cr", "Cr", "Cr", "Cr", "Cr", "Cr", "Cr", "Cr", "Cr", "Ge", "Ge", "Ge", "Ge", "Cr", "Cr", "Cr", "Cr", "Cr", "Cr", "Cr", "Cr", "Ge", "Ge", "Ge", "Ge", "Cr", "Cr", "Cr", "Cr", "Cr", "Cr", "Cr", "Cr", "Cr", "Cr", "Cr", "Cr", "Cr", "Cr", "Cr", "Cr", "Ge", "Ge", "Ge", "Ge", "Cr", "Cr", "Cr", "Cr", "Cr", "Cr", "Cr", "Cr", "Ge", "Ge", "Ge", "Ge", "Cr", "Cr", "Cr", "Cr", "Cr", "Cr", "Cr", "Cr"], "cartesian_positions_angstrom": [[0.835, 5.336, -14.948], [-1.222, 1.266, -14.947], [-5.233, 3.29, -14.919], [-3.203, 7.298, -14.922], [-4.655, 9.376, -13.99], [-3.734, 11.25, -13.973], [-1.768, 5.203, -13.933], [0.27, 9.206, -13.916], [-2.681, 3.392, -13.898], [-0.238, 3.336, -13.927], [-0.645, 7.382, -13.884], [-5.749, 7.286, -13.764], [-4.267, 5.29, -13.776], [-6.746, 5.369, -13.751], [-2.186, 9.321, -13.676], [1.827, 7.286, -13.651], [-3.178, 7.202, -12.721], [-1.169, 1.387, -12.637], [0.937, 5.136, -12.558], [-5.226, 3.368, -12.491], [-1.016, 6.234, -11.8], [-3.295, 2.2, -11.794], [-4.704, 8.775, -11.723], [-7.518, 3.796, -11.714], [0.66, 2.805, -11.583], [-4.229, 5.47, -11.08], [-1.871, 10.242, -10.234], [1.638, 5.908, -10.165], [-1.606, 1.962, -10.008], [-2.278, 5.961, -9.73], [-6.0, 6.098, -9.622], [-2.036, 8.159, -8.652], [2.027, 7.935, -8.67], [-1.901, 3.911, -8.478], [-6.047, 3.966, -8.434], [1.983, 4.151, -8.395], [-0.005, 8.044, -7.207], [-3.963, 8.091, -7.099], [3.956, 7.957, -7.088], [-3.993, 3.973, -7.084], [0.024, 4.01, -6.977], [-4.002, 1.972, -5.686], [-3.986, 6.029, -5.713], [-4.012, 10.025, -5.63], [-0.008, 1.961, -5.662], [-0.009, 6.07, -5.681], [2.005, 6.015, -4.253], [-2.005, 2.005, -4.253], [-2.005, 6.015, -4.253], [-2.005, 10.024, -4.253], [-6.015, 6.015, -4.253], [2.005, 8.019, -2.835], [-2.005, 4.01, -2.835], [-2.005, 8.019, -2.835], [-6.015, 4.01, -2.835], [2.005, 4.01, -2.835], [-4.01, 8.019, -1.418], [4.01, 8.019, -1.418], [0.0, 4.01, -1.418], [0.0, 8.019, -1.418], [-4.01, 4.01, -1.418], [-4.01, 10.024, 0.0], [0.0, 2.005, 0.0], [0.0, 6.015, 0.0], [-4.01, 2.005, 0.0], [-4.01, 6.015, 0.0], [-2.005, 6.015, 1.418], [-2.005, 10.024, 1.418], [-6.015, 6.015, 1.418], [2.005, 6.015, 1.418], [-2.005, 2.005, 1.418], [-2.005, 8.019, 2.835], [-6.015, 4.01, 2.835], [2.005, 4.01, 2.835], [2.005, 8.019, 2.835], [-2.005, 4.01, 2.835], [0.0, 4.01, 4.253], [0.0, 8.019, 4.253], [-4.01, 4.01, 4.253], [-4.01, 8.019, 4.253], [0.0, 0.0, 4.253], [-0.058, 6.008, 5.659], [-3.962, 1.997, 5.624], [-3.987, 6.023, 5.677], [-3.992, 10.002, 5.697], [-0.038, 2.022, 5.679], [-6.024, 6.026, 7.034], [1.936, 5.974, 7.042], [-1.894, 9.985, 7.058], [-2.042, 2.013, 7.138], [-2.01, 6.009, 7.177], [-5.956, 4.013, 8.379], [2.0, 7.955, 8.465], [-6.013, 7.994, 8.518], [-1.917, 8.052, 8.606], [-2.142, 4.001, 8.639], [-3.937, 11.364, 9.674], [-3.986, 8.83, 9.776], [-0.029, 3.703, 9.884], [0.12, 7.889, 10.078], [-4.212, 4.467, 10.123], [0.603, 1.141, 11.446], [-2.308, 1.584, 11.555], [0.051, 5.524, 11.569], [-4.035, 7.307, 11.676], [-5.67, 2.933, 11.708], [-4.998, 5.295, 12.428], [-0.827, 3.372, 12.427], [1.041, 7.49, 12.525], [-2.926, 4.395, 13.44], [3.135, 6.423, 13.498], [-0.991, 8.454, 13.56], [-0.875, 0.889, 13.585], [-6.949, 3.924, 13.698], [1.12, 2.443, 13.678], [1.178, 4.926, 13.678], [-1.008, 5.966, 13.711], [-2.885, 6.859, 13.777], [-5.0, 7.964, 13.799], [-2.98, 1.924, 13.801], [-4.845, 2.884, 13.876], [-2.949, 9.428, 14.759], [-0.943, 3.43, 14.748], [1.077, 7.441, 14.747], [-4.906, 5.395, 14.772], [1.584, 3.413, 15.976], [-2.442, 5.38, 15.929], [3.576, 7.425, 15.91], [-0.421, 9.394, 15.983], [0.082, 5.421, 15.919], [-3.928, 7.414, 15.974], [-1.91, 1.407, 15.944], [-5.943, 3.418, 15.983], [2.589, 5.455, 15.951], [-1.4, 7.439, 15.966], [0.588, 1.423, 15.944], [-3.403, 3.451, 15.958], [-0.918, 3.417, 17.08], [-4.934, 5.418, 17.107], [1.083, 7.42, 17.104], [-2.93, 9.423, 17.028], [1.08, 2.41, 18.246], [-2.927, 4.416, 18.253], [3.1, 6.419, 18.23], [-0.93, 8.425, 18.256], [-0.919, 5.914, 18.231], [-4.933, 7.929, 18.242], [-2.924, 1.908, 18.237], [-6.945, 3.915, 18.24], [1.081, 4.92, 18.235], [-2.927, 6.922, 18.237], [-0.921, 0.905, 18.238], [-4.93, 2.905, 18.242], [-0.92, 3.413, 19.381], [-4.937, 5.421, 19.39], [1.092, 7.416, 19.374], [-2.932, 9.429, 19.405], [1.586, 3.411, 20.531], [-2.429, 5.412, 20.532], [3.586, 7.421, 20.536], [-0.42, 9.421, 20.538], [0.082, 5.415, 20.516], [-3.934, 7.414, 20.527], [-1.927, 1.409, 20.518], [-5.926, 3.418, 20.517], [2.586, 5.418, 20.524], [-1.422, 7.422, 20.532], [0.582, 1.408, 20.54], [-3.426, 3.415, 20.548], [-0.924, 3.414, 21.68], [-4.935, 5.42, 21.701], [1.084, 7.419, 21.685], [-2.928, 9.424, 21.643], [1.086, 2.422, 22.832], [-2.937, 4.416, 22.837], [3.089, 6.402, 22.823], [-0.917, 8.435, 22.83], [-0.932, 5.924, 22.758], [-4.931, 7.918, 22.834], [-2.886, 1.89, 22.829], [-6.896, 3.893, 22.808], [1.085, 4.915, 22.814], [-2.94, 6.936, 22.808], [-0.955, 0.921, 22.81], [-4.969, 2.924, 22.824]]}}], "notes_on_the_results": {"notes": ["in cell 1 the two interfaces together are rich in the semiconductor's anions, as the search could choose among a face's endings and add atoms; a real contact with fewer to draw on could have another barrier", "the chemical potentials given are in the middle of the range that the two crystals allow; the search could add or remove atoms at those, as if from a reservoir, and the interface energy includes what that gained; had the two crystals been their only source, with pure elements left over, the same cells would give about 2.1 J/m², or less if those elements reacted in turn", "the calculated gap is 0.2 to 0.4 eV narrower than the measured one"]}, "run_times": ["structure search with the learned potential PET-MAD (185 atoms): 1,075 s on 16 vCPUs (AMD EPYC).", "r²SCAN relaxation in our DFT code (185 atoms): 322 s on 16 vCPUs (AMD EPYC).", "r²SCAN single point in our DFT code (185 atoms): 512 s on 60 vCPUs (AMD EPYC)."]}